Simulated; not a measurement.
{"formula": "MnPd6Ag", "space_group": "P4/mmm", "property": "relaxed structure and formation energy", "method": {"name": "r²SCAN", "program": "dft", "known_error": "On magnetic metals in our tests, it missed measured formation enthalpies by 0.08 eV per atom and volumes by 2% on average. Its competing phases and elements may have used any of our builds. Put on one zero, their energies agreed within 0.13 meV per atom in nine of ten, but about one magnetic run in fifty ended in another state."}, "notes": ["A learned potential took the relaxation's first steps, and DFT finished it. No distortion of lower symmetry was looked for, except any that an order of spins or orbitals brings, so the crystal may be unstable against one.", "The hull is built from a list of measured and predicted phases of these elements, in the same method. Most of those were relaxed by a learned potential and then loosely by DFT, which in a few left the potential's cell as it was.", "In our tests the cohesive energies of 22 transition metals missed by 0.4 eV per atom on average, and a compound carries its elements' errors in proportion.", "The states at the Fermi level are averaged over about 0.1 eV.", "A label such as Pd1 counts that element's sites, in the structure's order.", "The formation energy is relative to antiferromagnetic δ-Mn (lower in r²SCAN than its usual form), fcc Pd (ferromagnetic in r²SCAN, unlike the real metal; the moments lower that metal by about 10 meV per Pd atom) and fcc Ag.", "Our list of phases has no other structure of this formula, so none was compared.", "r²SCAN can give a metal moments that are too large, or that the real one lacks, and can choose the wrong order."], "structure": {"cell": {"a": 3.924, "c": 7.88}, "sites": [["Mn", "1a", 0, 0, 0], ["Pd", "1c", 0.5, 0.5, 0], ["Pd", "1d", 0.5, 0.5, 0.5], ["Pd", "4i", 0, 0.5, 0.2438], ["Ag", "1b", 0, 0, 0.5]], "relaxed_in": "r²SCAN", "before_relaxation": {"source": "a calculated one from the Alexandria database", "space_group": "P4/mmm", "cell": {"a": 3.957, "c": 7.929}, "sites": [["Mn", "1a", 0, 0, 0], ["Pd", "1c", 0.5, 0.5, 0], ["Pd", "1d", 0.5, 0.5, 0.5], ["Pd", "4i", 0, 0.5, 0.2423], ["Ag", "1b", 0, 0, 0.5]]}}, "values": {"formation_energy_eV_per_atom": -0.201, "energy_above_hull_meV_per_atom": 14, "cohesive_energy_eV_per_atom": 4.04, "band_gap_eV": 0.0, "states_at_fermi_level_per_eV_per_atom": 0.91, "unenhanced_sommerfeld_coefficient_mJ_per_K2_per_mol_of_atoms": 2.14, "density_g_per_cm3": 10.96, "volume_Å3_per_atom": 15.17, "magnetic_order": "antiferromagnetic", "kind_of_order_is_decided_in_this_method": true, "net_moment_μB_per_formula_unit": 0.0, "dimensions_of_bonding": 3, "is_polar": false, "nearest_neighbours_Å": {"Mn–Pd": 2.75, "Pd–Pd": 2.75, "Pd–Ag": 2.77}, "neighbours": {"Mn": "12 Pd (8 at 2.75 and 4 at 2.77 Å) [cuboctahedron]", "Pd1": "8 Pd at 2.75 Å and 4 Mn at 2.77 Å [cuboctahedron]", "Pd2": "4 Ag at 2.77 Å and 8 Pd at 2.82 Å [cuboctahedron]", "Pd3": "2 Mn at 2.75 Å, 8 Pd (2 at 2.75, 4 at 2.77 and 2 at 2.82 Å) and 2 Ag at 2.82 Å [cuboctahedron]", "Ag": "12 Pd (4 at 2.77 and 8 at 2.82 Å) [cuboctahedron]"}, "shortest_distances_of_other_pairs_Å": {"Mn–Mn": 3.92, "Ag–Ag": 3.92, "Mn–Ag": 3.94}, "lowest_mixture_of_other_formulas": [{"formula": "MnPd5", "space_group": "Cmmm", "share_of_atoms": 0.75, "formation_energy_eV_per_atom": -0.261, "structure_is_by_analogy": true}, {"formula": "PdAg", "space_group": "R-3m", "share_of_atoms": 0.25, "formation_energy_eV_per_atom": -0.076, "structure_is_from": "the Materials Project"}], "energy_above_that_mixture_meV_per_atom": 14}, "run_times": {"relaxation_and_ground_state": ["The learned potential PET-OMat, first guess at the structure, which DFT may not use (8 atoms): 9 s on 4 vCPUs (AMD EPYC).", "r²SCAN single point, 11 runs (spin-polarised): from 11 s (8 atoms, 64 k-points) to 37 s (8 atoms, 810 k-points) on 4 vCPUs (AMD EPYC), summing to 3.9 min.", "r²SCAN single point, 3 runs (16 atoms, spin-polarised): from 13 s (150 k-points, light settings) to 28 s (392 k-points) on 16 vCPUs (AMD EPYC), summing to 61 s.", "r²SCAN relaxation, 2 runs (8 atoms, spin-polarised): 12 s (294 k-points, 5 steps) and 18 s (810 k-points, 4 steps) on 16 vCPUs (AMD EPYC).", "r²SCAN single point with band energies (16 atoms, 392 k-points, bands at 111 k-points, spin-polarised): 44 s on 16 vCPUs (AMD EPYC).", "Together these used 52 vCPU-minutes."]}}